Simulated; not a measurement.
{"material": "amorphous Si₅₇Ge₄₃ oxide", "family": "silicate glasses and oxynitrides", "design": {"base": "Si", "second": "Ge", "second_percent": 43, "third": null, "third_percent": 0, "fourth": null, "fourth_percent": 0, "nitrogen": 0}, "nominal_atomic_percent": {"Ge": 14.33, "O": 66.67, "Si": 19.0}, "method": "One cell of this glass, which learned potentials quenched from the melt and DFT then relaxed. One cell's values scatter about the glass's. Springs kept the hot anions from pairing. So fast a quench leaves more disorder than a real glass has, and the composition may really crystallise or unmix. VASP then calculated the cells in r²SCAN+rVV10 at one k-point, without spin. A cell counts as relaxed if no force is over 0.15 eV/Å. A learned potential proposes how the ions follow a strain or a field, and directions in which it slides are pinned. That can leave one cell's modulus a fifth too high. The moduli are Voigt's averages, an upper bound. Neighbours are counted within 1.32 times the cation's usual distance to its three nearest anions, and their means are over the cations. The mean bond length averages each kind of bond's median. The formation energy is from the elements' crystals and molecules, whose runs had their own cutoff and k-meshes, with no correction. The electrons' responses are plain r²SCAN's. The spectrum is of independent electrons on a finer mesh, with the empty bands raised by HSE06's shift. Tauc's line is fitted where α is 30,000 to 200,000 per cm, and no gap is given where it ends well below the cells' lowest transitions. The index is at 633 nm, from ε∞ in a finite field, with that spectrum's dispersion.", "check_against_measurements": {"summary": "Against measurements on dense films and bulk glasses of oxides and oxynitrides, this method's mean error, and its root-mean-square error in a change, were: density 1% low and 5% (45 cases); Young's modulus 18% low and 21% (29 cases); index 1% high and 3% (34 cases); dielectric constant κ 3% low and 37% (76 cases); Tauc gap 13% low and 23% (31 cases, and 1 with no value). Over amorphous materials of all sorts, they were 1% high and 2% for 50 bond lengths, and 1% high and 13% for 53 coordination numbers. No formation energy or thermal conductivity was compared.", "properties": {"density": {"bar": "met", "least_change_taken_as_resolved": "12%"}, "Young's modulus": {"bar": "missed, with an error in a change of 21% (23% among films), against a bar of 11% and 64% for predicting no change", "least_change_taken_as_resolved": "26%"}, "refractive index": {"bar": "missed, with an error in a change of 4.1% among films, against a bar of 3.5% and 19% for predicting no change", "least_change_taken_as_resolved": "7%"}, "dielectric constant κ": {"bar": "missed, with an error in a change of 37% (45% among films), against a bar of 15% and 90% for predicting no change", "least_change_taken_as_resolved": "57%"}, "Tauc gap": {"bar": "missed, with an error in a change of 23%, against a bar of 9% and 39% for predicting no change", "least_change_taken_as_resolved": "26%"}, "mean bond length": {"bar": "missed, with an error in a change of 2.7% among films, against a bar of 2% and 22% for predicting no change", "least_change_taken_as_resolved": "4%"}, "mean coordination number": {"bar": "missed, with an error in a change of 13% (15% among films), against a bar of 10% and 69% for predicting no change", "least_change_taken_as_resolved": "17%"}}}, "atoms_in_the_cell": {"Ge": 14, "O": 66, "Si": 19}, "density_g_per_cm3": 2.727, "youngs_modulus_gpa": 54.212, "mean_coordination": 4.03, "mean_bond_length_angstrom": 1.675, "formation_energy_ev_per_atom": -2.424, "bulk_modulus_gpa": 33.471, "shear_modulus_gpa": 22.036, "failures": [], "structure_from_the_learned_potential": {"cubic_cell_side_angstrom": 11.691, "positions_angstrom": {"Ge": [[2.47, 0.51, 2.869], [10.206, 4.092, 11.219], [1.064, 1.843, 8.049], [3.415, 6.845, 10.232], [8.334, 3.542, 8.821], [3.507, 6.845, 7.082], [6.282, 1.399, 7.12], [3.385, 2.283, 5.556], [1.216, 8.269, 5.44], [9.369, 10.206, 4.969], [0.795, 5.803, 6.882], [11.027, 0.458, 3.19], [1.706, 3.962, 10.621], [6.849, 2.49, 4.292]], "O": [[2.49, 5.441, 7.149], [5.006, 1.757, 5.796], [3.29, 7.981, 2.893], [1.434, 9.392, 8.701], [0.229, 4.084, 11.537], [4.884, 6.716, 11.121], [9.723, 8.422, 4.864], [5.47, 8.141, 4.267], [4.051, 9.863, 0.344], [1.699, 9.34, 1.424], [1.15, 9.099, 3.953], [5.676, 7.424, 1.799], [2.275, 1.928, 6.818], [5.615, 11.217, 10.28], [6.388, 9.004, 11.531], [9.723, 5.606, 5.251], [9.839, 2.825, 5.551], [7.503, 4.849, 9.69], [2.877, 3.337, 0.055], [0.144, 9.109, 6.534], [7.425, 1.662, 5.703], [11.503, 4.411, 6.811], [9.725, 11.601, 6.054], [10.213, 1.602, 2.193], [11.557, 1.111, 4.721], [9.959, 10.756, 3.421], [6.032, 11.372, 1.172], [7.384, 6.551, 0.04], [8.226, 3.032, 3.318], [2.695, 1.736, 4.054], [3.562, 4.028, 5.244], [7.782, 1.633, 1.149], [7.52, 6.932, 5.376], [1.831, 10.633, 10.889], [1.295, 3.178, 9.122], [5.275, 2.195, 0.587], [3.59, 1.203, 10.492], [8.274, 7.471, 9.521], [4.039, 7.315, 8.639], [9.751, 5.733, 10.809], [7.662, 10.044, 5.33], [6.194, 4.095, 4.756], [11.174, 1.703, 7.362], [1.047, 0.343, 8.895], [3.125, 1.022, 1.369], [6.325, 11.315, 7.275], [2.873, 8.152, 6.11], [2.409, 5.459, 10.075], [4.548, 5.789, 3.527], [10.503, 8.892, 8.885], [6.006, 8.678, 6.786], [0.685, 6.611, 5.32], [8.922, 4.443, 7.438], [5.012, 6.254, 6.059], [5.016, 1.501, 8.403], [0.83, 0.103, 2.411], [2.422, 8.051, 10.963], [9.667, 3.06, 9.896], [0.5, 7.003, 8.13], [7.468, 2.163, 8.292], [3.178, 10.644, 3.276], [8.188, 9.565, 7.913], [3.489, 10.983, 8.783], [9.38, 3.748, 1.02], [9.387, 7.3, 7.19], [5.932, 1.573, 3.083]], "Si": [[0.189, 8.607, 8.098], [2.356, 9.296, 2.885], [2.516, 9.465, 0.046], [8.897, 2.508, 1.94], [9.058, 8.31, 8.413], [5.545, 10.388, 11.67], [7.044, 9.981, 6.846], [6.091, 7.584, 5.621], [4.519, 0.388, 9.428], [4.741, 7.338, 3.07], [1.966, 10.795, 9.29], [9.959, 4.293, 6.223], [6.252, 1.262, 1.505], [8.224, 6.122, 10.42], [9.127, 7.084, 5.613], [6.074, 7.458, 0.242], [4.828, 4.903, 4.836], [3.712, 1.961, 0.212], [10.511, 1.365, 5.938]]}}, "structure_relaxed_by_dft": {"cubic_cell_side_angstrom": 11.665, "positions_angstrom": {"Ge": [[2.477, 0.509, 2.858], [10.192, 4.09, 11.188], [1.044, 1.851, 8.033], [3.418, 6.841, 10.207], [8.324, 3.519, 8.802], [3.482, 6.835, 7.062], [6.271, 1.394, 7.1], [3.375, 2.281, 5.542], [1.182, 8.257, 5.435], [9.339, 10.169, 4.946], [0.783, 5.777, 6.874], [11.01, 0.46, 3.186], [1.714, 3.958, 10.601], [6.832, 2.492, 4.289]], "O": [[2.484, 5.413, 7.134], [5.0, 1.753, 5.771], [3.266, 7.957, 2.907], [1.438, 9.371, 8.682], [0.237, 4.089, 11.518], [4.894, 6.71, 11.084], [9.7, 8.393, 4.842], [5.458, 8.127, 4.264], [4.052, 9.83, 0.34], [1.694, 9.331, 1.426], [1.12, 9.103, 3.952], [5.655, 7.43, 1.792], [2.249, 1.922, 6.792], [5.607, 11.21, 10.258], [6.4, 8.992, 11.497], [9.699, 5.575, 5.224], [9.82, 2.799, 5.517], [7.483, 4.815, 9.683], [2.873, 3.333, 0.075], [0.111, 9.09, 6.539], [7.422, 1.654, 5.691], [11.463, 4.382, 6.81], [9.693, 11.557, 6.041], [10.21, 1.633, 2.21], [11.553, 1.077, 4.733], [9.925, 10.741, 3.4], [6.021, 11.342, 1.18], [7.385, 6.533, 0.052], [8.201, 3.047, 3.311], [2.696, 1.752, 4.028], [3.548, 4.025, 5.232], [7.781, 1.617, 1.16], [7.502, 6.909, 5.387], [1.835, 10.622, 10.865], [1.286, 3.197, 9.094], [5.28, 2.191, 0.574], [3.574, 1.212, 10.458], [8.218, 7.437, 9.471], [4.039, 7.311, 8.613], [9.739, 5.727, 10.753], [7.626, 10.011, 5.3], [6.19, 4.097, 4.771], [11.12, 1.696, 7.364], [1.048, 0.348, 8.871], [3.147, 0.993, 1.356], [6.306, 11.288, 7.265], [2.853, 8.142, 6.085], [2.426, 5.445, 10.046], [4.547, 5.778, 3.519], [10.475, 8.854, 8.903], [5.98, 8.658, 6.784], [0.663, 6.592, 5.311], [8.878, 4.418, 7.403], [4.993, 6.242, 6.049], [4.995, 1.516, 8.373], [0.834, 0.114, 2.391], [2.41, 8.033, 10.942], [9.669, 3.045, 9.865], [0.516, 6.982, 8.128], [7.451, 2.139, 8.287], [3.173, 10.617, 3.287], [8.185, 9.535, 7.866], [3.49, 10.958, 8.752], [9.349, 3.756, 1.009], [9.402, 7.275, 7.169], [5.91, 1.576, 3.079]], "Si": [[0.184, 8.582, 8.104], [2.338, 9.276, 2.892], [2.51, 9.45, 0.05], [8.883, 2.519, 1.942], [9.041, 8.28, 8.392], [5.544, 10.366, 11.643], [7.021, 9.956, 6.823], [6.076, 7.567, 5.616], [4.51, 0.398, 9.399], [4.725, 7.329, 3.066], [1.967, 10.775, 9.265], [9.927, 4.265, 6.195], [6.245, 1.258, 1.506], [8.201, 6.102, 10.391], [9.116, 7.054, 5.594], [6.079, 7.449, 0.243], [4.818, 4.897, 4.832], [3.715, 1.958, 0.209], [10.481, 1.342, 5.93]]}}, "run_times": ["melt and quench on the learned potential PET-MAD-S 1.6 (with VASP's single points, to correct its pressure), 6 runs (99 to 102 atoms): 5,716 to 10,132 s each on 4 vCPUs (AMD EPYC, Intel Xeon).", "r²SCAN+rVV10 relaxation in VASP, 6 runs (99 to 102 atoms): 743 to 1,730 s each on 16 vCPUs (AMD EPYC, Intel Xeon).", "r²SCAN response to a field in VASP, 4 runs (99 to 102 atoms): 1,132 to 2,734 s each on 16 vCPUs (AMD EPYC, Intel Xeon).", "r²SCAN response to a field in VASP (again, by damped steps, as the Born charges had missed their sum rule), 2 runs (99 atoms): 1,848 to 2,620 s each on 16 vCPUs (AMD EPYC, Intel Xeon).", "r²SCAN+rVV10 force constants in VASP, 4 runs (99 to 102 atoms): 1,368 to 1,803 s each on 16 vCPUs (AMD EPYC, Intel Xeon).", "r²SCAN+rVV10 elastic constants in VASP, 6 runs (99 to 102 atoms): 1,894 to 3,106 s each on 16 vCPUs (AMD EPYC, Intel Xeon).", "HSE06 levels in VASP, 4 runs (99 to 102 atoms): 205 to 400 s each on 16 vCPUs (AMD EPYC).", "r²SCAN optical spectrum in VASP, 4 runs (99 to 102 atoms): 648 to 1,313 s each on 16 vCPUs (AMD EPYC, Intel Xeon)."]}